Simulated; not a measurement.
{"formula": "SrNiTi(PO4)3", "space_group": "R3", "property": "electric field gradients and quadrupole couplings", "method": {"name": "r²SCAN+U (U = 2.4 eV on Ni and 1.4 eV on Ti)", "program": "our DFT code", "known_error": "In our tests on 74 crystals, none a known magnet or with a U, 83 quadrupole couplings lay typically 10% from the measured ones, but small ones can be far off, and in four salts with nearly degenerate d orbitals Fe's Mössbauer splittings were mostly 1.6 to 3 times too large."}, "notes": ["The gradients are for atoms at rest. Vzz is the tensor's principal value of largest size. A coupling is the size of eQVzz/h, for the isotope's tabulated quadrupole moment Q (Stone, IAEA, INDC(NDS)-0833, 2021). A site's number counts its element's sites in the structure's order.", "The gradients are those of the magnetic state, whose order, uneven filling of the orbitals or slight distortion can give a site a gradient or an asymmetry that the structure's symmetry forbids. Where it makes a site's atoms differ, the largest is given. An NQR line leaves out the hyperfine field of that order, which would split it.", "The remaining notes are on the crystal's structure and ground state.", "In our tests on oxides of divalent Mn or Ni, the gap in r²SCAN with a U was mostly too narrow, by up to 1.8 eV.", "r²SCAN+U can choose the wrong magnetic order, or give one to a crystal that really has none."], "caution": "Some of these results are doubtful; see the notes after them.", "values": {"sites": {"Sr1": {"Vzz_1e21_V_per_m2": -13.8, "asymmetry": 0.0, "isotope": "87Sr", "quadrupole_coupling_size_MHz": 102, "highest_NQR_line_MHz": 17.0}, "Sr2": {"Vzz_1e21_V_per_m2": -12.3, "asymmetry": 0.0, "isotope": "87Sr", "quadrupole_coupling_size_MHz": 91.0, "highest_NQR_line_MHz": 15.2}, "Ni1": {"Vzz_1e21_V_per_m2": 0.097, "asymmetry": 0.13, "isotope": "61Ni", "quadrupole_coupling_size_MHz": 0.381, "highest_NQR_line_MHz": 0.191}, "Ni2": {"Vzz_1e21_V_per_m2": 0.25, "asymmetry": 0.04, "isotope": "61Ni", "quadrupole_coupling_size_MHz": 0.991, "highest_NQR_line_MHz": 0.496}, "Ti1": {"Vzz_1e21_V_per_m2": -0.54, "asymmetry": 0.01, "Vzz_axis": "along c", "isotope": "49Ti", "quadrupole_coupling_size_MHz": 3.21, "highest_NQR_line_MHz": 0.687}, "Ti2": {"Vzz_1e21_V_per_m2": -1.34, "asymmetry": 0.0, "Vzz_axis": "along c", "isotope": "49Ti", "quadrupole_coupling_size_MHz": 7.98, "highest_NQR_line_MHz": 1.71}, "P1": {"Vzz_1e21_V_per_m2": -1.77, "asymmetry": 0.5}, "P2": {"Vzz_1e21_V_per_m2": -1.42, "asymmetry": 0.89}, "O1": {"Vzz_1e21_V_per_m2": 8.52, "asymmetry": 0.29, "isotope": "17O", "quadrupole_coupling_size_MHz": 5.28, "highest_NQR_line_MHz": 1.56}, "O2": {"Vzz_1e21_V_per_m2": 8.68, "asymmetry": 0.49, "isotope": "17O", "quadrupole_coupling_size_MHz": 5.37, "highest_NQR_line_MHz": 1.55}, "O3": {"Vzz_1e21_V_per_m2": 11.0, "asymmetry": 0.72, "isotope": "17O", "quadrupole_coupling_size_MHz": 6.83, "highest_NQR_line_MHz": 1.89}, "O4": {"Vzz_1e21_V_per_m2": 9.27, "asymmetry": 0.28, "isotope": "17O", "quadrupole_coupling_size_MHz": 5.74, "highest_NQR_line_MHz": 1.7}, "O5": {"Vzz_1e21_V_per_m2": 9.4, "asymmetry": 0.17, "isotope": "17O", "quadrupole_coupling_size_MHz": 5.82, "highest_NQR_line_MHz": 1.73}, "O6": {"Vzz_1e21_V_per_m2": 9.27, "asymmetry": 0.3, "isotope": "17O", "quadrupole_coupling_size_MHz": 5.74, "highest_NQR_line_MHz": 1.69}, "O7": {"Vzz_1e21_V_per_m2": 9.11, "asymmetry": 0.17, "isotope": "17O", "quadrupole_coupling_size_MHz": 5.64, "highest_NQR_line_MHz": 1.68}, "O8": {"Vzz_1e21_V_per_m2": 10.7, "asymmetry": 0.65, "isotope": "17O", "quadrupole_coupling_size_MHz": 6.62, "highest_NQR_line_MHz": 1.86}}}, "structure": {"cell": {"a": 8.283, "c": 22.64}, "sites": [["Sr", "3a", 0, 0, 0], ["Sr", "3a", 0, 0, 0.4995], ["Ni", "3a", 0, 0, 0.1444], ["Ni", "3a", 0, 0, 0.6487], ["Ti", "3a", 0, 0, 0.346], ["Ti", "3a", 0, 0, 0.8505], ["P", "9b", 0.0065, 0.2933, 0.2475], ["P", "9b", 0.051, 0.6678, 0.4122], ["O", "9b", 0.0163, 0.8212, 0.0852], ["O", "9b", 0.0313, 0.2194, 0.1896], ["O", "9b", 0.0752, 0.8563, 0.694], ["O", "9b", 0.0773, 0.8641, 0.4014], ["O", "9b", 0.1541, 0.6871, 0.4708], ["O", "9b", 0.1626, 0.4731, 0.5753], ["O", "9b", 0.1805, 0.4503, 0.966], ["O", "9b", 0.202, 0.4619, 0.2598]], "relaxed_in": "r²SCAN+U (U = 2.4 eV on Ni and 1.4 eV on Ti)", "starting_structure": "a guess, made by putting other elements into a known structure and scaling its cell"}, "ground_state": {"method": "r²SCAN+U", "program": "our DFT code", "energy_above_hull_meV_per_atom": 66, "magnetic_order": "ferromagnetic"}, "notes_on_the_results": {"notes": ["The gradient at Ni1 and Ni2 is less sure than the known error says. In our repeats of gradients over 0.3 × 10²¹ V/m² that passed our other checks, our DFT code's and VASP's sizes differed by over a quarter at 17 of 48 sites of Ni and 12 of 44 of Ir, against 4% of all others.", "Where the asymmetry is near 1, Vzz's sign and axis say little.", "The remaining notes are on the crystal's structure and ground state.", "The crystal's relaxation began in space group R3c with 36 atoms in the primitive cell, and didn't keep that symmetry."]}, "run_times": {"this_property": ["Our DFT code, r²SCAN+U single point with electric field gradients (72 atoms, 128 k-points, spin-polarised): 16 min on 32 vCPUs (AMD EPYC)."]}}